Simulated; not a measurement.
{"material": "amorphous Hf₄₁Zr₃₂Al₂₇ oxide", "nominal_atomic_percent": {"Al": 9.42, "Hf": 14.31, "O": 65.1, "Zr": 11.17}, "how_its_cells_were_made": "The learned potential PET-MAD-S 1.6 cooled 6 melts of about 101 atoms (starting temperature 4200 to 4400 K) at 92 to 98 K/ps, with its pressure corrected to DFT's, to 45% of their starting temperature, and then to 300 K in a few ps. VASP, in r²SCAN+rVV10 without spin, then relaxed each glass's atoms and volume at 0 K. Springs kept the hot anions from pairing. So fast a quench leaves more disorder than a real glass has, and the composition may really crystallise or unmix.", "cell": "Number 2 of 6. One cell's values scatter about the glass's.", "atoms_in_the_cell": {"Al": 10, "Hf": 15, "O": 67, "Zr": 11}, "structure": {"method": "A learned potential's quench, last relaxed in r²SCAN+rVV10 by our DFT code.", "cubic_cell_side_angstrom": 10.634, "positions_angstrom": {"Al": [[6.28, 7.81, 1.73], [0.27, 0.45, 3.18], [5.19, 4.16, 5.62], [2.84, 6.57, 6.27], [0.75, 4.96, 1.08], [2.93, 0.91, 3.76], [8.83, 9.65, 9.75], [8.49, 3.62, 1.16], [7.06, 1.05, 9.65], [4.1, 7.89, 9.37]], "Hf": [[2.55, 2.41, 1.23], [1.68, 8.19, 4.0], [6.37, 5.65, 10.09], [10.17, 0.69, 6.55], [3.56, 6.74, 1.69], [7.71, 3.32, 7.08], [10.45, 5.34, 6.18], [9.24, 7.01, 1.62], [2.03, 0.04, 8.58], [4.55, 10.14, 0.74], [7.64, 0.38, 2.38], [0.01, 8.27, 7.55], [1.01, 8.71, 0.61], [7.54, 5.53, 4.48], [9.94, 3.23, 3.74]], "O": [[0.95, 3.85, 5.19], [6.64, 4.98, 6.27], [4.39, 0.05, 4.46], [5.8, 7.47, 8.79], [4.31, 3.01, 0.52], [0.38, 4.68, 2.89], [9.27, 2.14, 2.07], [8.25, 4.38, 2.86], [10.26, 1.43, 4.7], [3.46, 0.63, 1.98], [1.63, 10.23, 4.0], [5.27, 5.68, 1.38], [9.07, 2.92, 10.12], [8.5, 1.51, 6.96], [7.44, 7.04, 0.55], [0.72, 3.12, 0.72], [6.85, 7.76, 5.64], [6.41, 9.66, 1.51], [1.03, 1.68, 7.51], [4.73, 4.84, 9.28], [10.15, 0.14, 9.09], [1.89, 1.09, 10.29], [6.25, 2.51, 5.64], [6.88, 3.93, 0.52], [3.05, 1.91, 5.3], [9.45, 5.14, 0.74], [5.02, 7.78, 3.01], [10.37, 7.94, 3.34], [1.08, 7.14, 5.85], [3.42, 8.0, 5.29], [2.49, 6.4, 3.42], [1.82, 5.11, 7.2], [6.53, 1.96, 2.51], [0.9, 5.19, 9.92], [3.69, 1.05, 7.91], [2.51, 8.58, 2.0], [0.43, 10.57, 1.43], [0.62, 6.84, 1.19], [7.3, 10.15, 8.87], [2.53, 4.75, 1.51], [1.44, 1.98, 3.02], [5.64, 9.88, 6.67], [5.42, 0.92, 10.29], [9.38, 9.39, 6.2], [8.29, 0.49, 0.28], [3.32, 7.06, 7.91], [7.7, 7.25, 3.04], [7.7, 5.02, 8.76], [2.65, 3.32, 8.92], [7.0, 9.83, 4.0], [5.73, 4.68, 3.94], [4.41, 3.27, 7.03], [6.58, 2.39, 8.56], [8.84, 8.32, 8.51], [2.91, 6.93, 10.39], [8.87, 4.07, 5.26], [3.54, 5.03, 5.4], [10.25, 6.32, 7.91], [9.14, 6.61, 5.28], [9.78, 3.83, 7.49], [3.73, 3.07, 3.02], [9.54, 8.64, 0.48], [9.3, 10.25, 3.28], [1.15, 9.85, 6.92], [4.89, 8.07, 0.5], [3.53, 9.57, 9.64], [1.08, 8.72, 9.23]], "Zr": [[2.36, 4.4, 3.71], [2.68, 5.37, 9.07], [10.36, 1.44, 0.09], [8.64, 8.64, 4.45], [6.95, 8.57, 7.6], [4.88, 1.15, 6.17], [5.55, 3.66, 2.15], [4.58, 2.68, 9.17], [2.31, 3.08, 6.84], [9.67, 4.79, 9.22], [5.25, 8.84, 4.75]]}}, "density": {"method": "The volume that VASP's r²SCAN+rVV10 gave after the learned potential's quench.", "known_error": "It was 4% from the measured density (root mean square) in 45 oxide glasses and dense films.", "g_per_cm3": 6.93}, "thermal_conductivity": {"method": "Calculated by the harmonic theory of Allen and Feldman, in r²SCAN+rVV10 without spin, by our plane-wave PAW DFT code. That relaxed the cell's atoms again at its volume, to 0.003 eV/Å, and found its force constants by perturbation theory, at 500 eV and Γ. They were interpolated to 4×4×4 wavevectors, with the long-ranged forces of the Born charges. A mode's diffusivity sums its couplings to the others by the heat flux, and we gave that sum's delta function a Gaussian's standard deviation of 1.2 meV, which is four spacings of the lower half of the modes. The modes have Bose–Einstein statistics, and the structure is frozen at every temperature. Anharmonicity, the long free paths of sound waves, any electrons' heat and a film's interfaces are left out.", "known_error": "It usually reads low, and it failed its check on films. For about 55 bulk oxide glasses at room temperature, it gave a median 0.8 of the measured value, and 0.65 to 1.1 for eight in ten. About a quarter of those were measured as diffusivities, which we multiplied by our own heat capacities. For 19 oxide and nitride films the median was 0.8 too, but that range was 0.5 to 1.6, and it predicted the changes between one laboratory's films no better than assuming none. In–Zn and In–Ga–Zn oxides read 0.45 to 0.75, and no oxide of Hf or Zr could be checked. Other temperatures are nearly unchecked, and the cold values can be much lower still, as Si₃N₄'s was at 100 K.", "at_300_k_w_per_m_k": 0.9, "along_x_y_and_z_at_300_k_w_per_m_k": [0.907, 0.884, 0.91], "by_temperature_w_per_m_k": {"100 K": 0.382, "150 K": 0.566, "200 K": 0.713, "250 K": 0.821, "300 K": 0.9, "400 K": 1.0, "500 K": 1.06, "600 K": 1.09}}, "dielectric_response": {"method": "Perturbation theory in r²SCAN+rVV10 by our DFT code, on a shifted 2×2×2 mesh, with the ions' part from the harmonic modes at Γ. One soft mode can dominate that part in a cell.", "known_error": "These weren't themselves checked against measurements. In 356 oxide cells both constants were a median 2% above those of a method in VASP, whose static constant erred by about 25% against measured oxides. That one was 1.6 to 1.8 times too high for five of nine films with much La or Zr, and only 0.4 to 0.6 of the four highest measured constants, those of Nb₂O₅, SrTa₂O₆, LaLuO₃ and a bismuth borate.", "electronic_dielectric_constant": 4.19, "static_dielectric_constant": 16.9, "mean_born_charges_e": {"Al": 3.1, "Hf": 4.94, "O": -2.38, "Zr": 4.97}}, "run_times": ["r²SCAN+rVV10 relaxation, perturbation theory with a field and Allen–Feldman sums in our DFT code (103 atoms): 707 s on 16 vCPUs (AMD EPYC)."]}